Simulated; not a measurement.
{"formula": "Sr3Pd2Sb3", "space_group": "Cmcm", "property": "Bader charges", "method": {"name": "r²SCAN+rVV10, with Bader's analysis of the density", "program": "our DFT code", "known_error": "In our tests on over 100 crystals, our DFT code's and VASP's mean charges of an element differed by 0.01 e in the median, and by about 0.3 e at most, in perchlorates, where our DFT code's match a calculation with all the electrons."}, "notes": ["Sites are numbered by element in the order of the structure's list, and are given only where an element's atoms differ by 0.05 e or more.", "A Bader charge is not an oxidation state: in a salt it's usually smaller, and in an alloy it also counts how the atoms share the space.", "Our own script averages the atoms' charges, and gives any maximum of the density on a bond between two like atoms of a non-metal or metalloid to those atoms.", "Electrons between the atoms, as in an electride, count as an atom's unless the density has a maximum there.", "The values leave out spin–orbit coupling."], "structure": {"cell": {"a": 4.734, "b": 11.429, "c": 15.817}, "sites": [["Sr", "4c", 0, 0.1283, 0.25], ["Sr", "8f", 0, 0.4103, 0.1096], ["Pd", "8f", 0, 0.2982, 0.5965], ["Sb", "4c", 0, 0.8274, 0.25], ["Sb", "8f", 0, 0.1222, 0.0362]], "relaxed_in": "r²SCAN+rVV10", "starting_structure": "a calculated one from the Alexandria database"}, "values": {"mean_charges_e": {"Sr": 1.36, "Pd": -0.8, "Sb": -0.83}, "charges_of_unlike_sites_e": {"Sb1": -1.37, "Sb2": -0.55}, "mean_basin_volumes_Å3": {"Sr": 19.9, "Pd": 25.5, "Sb": 34.3}}, "ground_state": {"method": "r²SCAN+rVV10", "program": "our DFT code", "energy_above_hull_meV_per_atom": 13, "magnetic_order": "none"}, "run_times": {"this_property": ["Our DFT code, r²SCAN+rVV10 single point with Bader charges (16 atoms, 288 k-points): 28 s on 16 vCPUs (AMD EPYC)."]}}